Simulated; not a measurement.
{"fragment": "CH3CH(CH3)OH", "formula": "C3H8O", "covered_by": "PhEt*, 2 in the cell, or 1.3 a nm²", "abbreviations": {"PhEt": "ethylbenzene, C8H10"}, "face": "Ru(0001)", "about": "Part of a network of reactions for the thermal atomic layer deposition of Ru on itself. The slab was cut from the crystal at rev-vdW-DF2's lattice (a = 2.711, c = 4.276 Å), and is 6.4 Å thick, with its lowest 50% of atoms held. In rev-vdW-DF2's tests of this slab with Cl, CO and an adatom, a finer k-mesh than the energies' moved an energy of adsorption by up to 0.01 eV (0.5%), a wider cell (where the site was the same) by 0.01 eV (0.6%), and more held layers by 0.07 eV (3.3%), where the percentages are of those energies' mean size.", "method": "Plane-wave PAW DFT in our DFT code. rev-vdW-DF2 made the structures and vibrations, from starts that learned potentials proposed, and r²SCAN+rVV10, optB88-vdW and RPBE are single points on those structures. optB88-vdW is close kin to rev-vdW-DF2, so their agreement shows little. RPBE has no dispersion, so it binds large fragments too weakly, to the slab and to each other. A star marks what is adsorbed. Energies are electronic, with no zero-point energy unless they say so. PET-MAD ran with D3 dispersion. The slab is Ru100, with its lowest 50 atoms held, in a cell of 1.59 nm² by 25 Å, with a dipole correction. Its k-mesh is 2×2 shifted for structures and 3×3 shifted for energies, which are extrapolated from a Gaussian smearing of 0.2 eV. Each energy had a search for lower electronic states. rev-vdW-DF2's also tested for a magnet, and the other methods have spin only where it found one. In a bond or a structure the slab's atoms are marked (s) and the layer's (l), and z is from the slab's highest atom under the layer alone. Atoms count as bonded within 1.22 times the sum of their covalent radii plus 0.1 Å, and hollows of different stacking aren't told apart. Wavenumbers are with the slab held still, so by the reduced mass the stretch of a bond to one of its atoms is too low, by up to about half where that atom is much the lighter. The layer is held still too, so the stretch of a heavy atom's bond to one of its light atoms can be several times too low. The layer's copies are spectators, and whatever the equation names is added to them. Every structure has that same count, which stay whole on the slab but are arranged anew, and its energy is taken against the layer alone, as its own search arranged it, which needn't be the lowest way. What is added can squeeze the spectators into the rest of a small cell, which can cost more than on a wide face at this coverage. Only a metal atom that is added, bare or in a complex, may bond to spectators, and not if one of its ligands is their like. Any other bond to one counts as another species, and so as another step. Whether such a layer would form, or last at a process's temperature, isn't tested here.", "the_layer_alone_in_rev-vdW-DF2": {"copies_by_their_bonds": {"C to 1 Ru (×5)": 2}}, "known_errors": ["Against 9 binding energies of H, O and small molecules on Ru, Rh and Ir, derived from measurements, the mean absolute error was 0.33 eV (29% of the mean size) in rev-vdW-DF2, 0.49 (43%) in r²SCAN+rVV10, 0.33 (29%) in optB88-vdW and 0.29 (25%) in RPBE. In rev-vdW-DF2, all of them were too strong. RPBE's error is mostly that of NH₃ and two alkanes, which it binds too weakly or not at all. In rev-vdW-DF2, 7 differences between them of over 0.2 eV (0.61 on average) were 25% off, and 100% had the right sign. So rev-vdW-DF2 missed our pass mark (0.2 eV and 25%, with differences under 50% off and 85% right in sign). Trends between faces are barely tested. No measured case had a halogen, a precursor or a large ligand, or was on Mo or a compound.", "That check is of clean faces. Among spectators only two values were checked, water's binding among O on Ru and CO's barrier to burning among O on Rh (with 0.44 of a layer, against the measured 0.5), and the mean absolute error was 0.18 eV (20% of the mean size) in rev-vdW-DF2, 0.33 (37%) in r²SCAN+rVV10, 0.18 (21%) in optB88-vdW and 0.27 (30%) in RPBE. These are too few for a pass.", "A lower arrangement may exist. A fragment that is no step's reactant has seldom had such a start.", "Of 161 random states and tops on covered faces, a search twice as long from another seed found one lower by over 0.1 eV for 29 (18%), by 1.12 eV at most, and only a higher one for 25. It found one for 1 of the 2 that had none.", "In 14 random cases with no spin in the narrower cells, VASP's r²SCAN+rVV10 gave the saddles' heights over their two ends within 0.008 eV of this program's on average (1.0% of their mean size), and 0.04 eV at worst."], "search": "The learned potential PET-MAD relaxed 73 starts, and then 32 changes to the lowest. Another learned potential relaxed the lowest again. DFT relaxed 4 of the proposed structures.", "reaction": "CH3CH(CH3)OH(g) → CH3CH(CH3)OH*", "its_energy_eV": {"covered": {"rev-vdW-DF2": -0.79, "r²SCAN+rVV10": -0.93, "optB88-vdW": -0.89, "RPBE": 0.18, "range": "1.11 eV, 159% of their mean size (0.14 eV without RPBE)", "signs": "differ, but only by RPBE's"}, "clean": {"rev-vdW-DF2": -0.91, "r²SCAN+rVV10": -1.1, "optB88-vdW": -0.97, "RPBE": -0.02}}, "rise_from_the_clean_face_eV": {"rev-vdW-DF2": 0.13, "r²SCAN+rVV10": 0.17, "optB88-vdW": 0.08, "RPBE": 0.2, "range": "0.12 eV, 83% of their mean size (0.09 eV without RPBE)", "signs": "agree"}, "in_rev-vdW-DF2": {"bonded": "O to 1 Ru", "bonded_on_the_clean_face": "O to 1 Ru", "bonds_to_the_slab_Å": {"O11–Ru(s)": [2.33]}, "own_bonds_Å": {"C1–C5": 1.51, "C5–C7": 1.52, "C5–O11": 1.46}, "bader_charge_e": -0.03, "bader_charges_e": {"C1": 0.02, "C5": 0.44, "C7": 0.02, "O11": -1.05}, "work_function_eV": {"the_layer_alone": 3.92, "with_it": 3.63}, "wavenumbers_cm-1": "38 45 55 92 119 169 239 274 363 401 484 521 786 894 908 925 1058 1087 1149 1213 1299 1332 1354 1361 1420 1424 1439 1446 2799 2888 2928 2967 2996 3007 3013 3356", "to_the_nearest_spectators_Å": ["H12–H(l) 2.40", "H4–H(l) 2.73"], "structure_Å": "C1 0.00 0.00 3.54; H2 0.90 -0.12 4.17; H3 -0.88 -0.33 4.11; H4 0.10 -0.65 2.65; C5 -0.16 1.44 3.11; H6 -1.06 1.54 2.46; C7 -0.26 2.43 4.26; H8 -0.38 3.46 3.87; H9 -1.13 2.20 4.88; H10 0.65 2.39 4.88; O11 1.01 1.77 2.29; H12 1.03 2.74 2.15; Ru(s) 0.94 1.55 -0.03; H(l) 2.56 4.52 2.63; H(l) 2.78 -1.03 2.29"}, "notes": ["Some of the clean face's values are from a cell of another width."], "run_times": ["a search for a fragment's layers with the learned potential PET-MAD (208 atoms): 3,954 s on 16 vCPUs (AMD EPYC).", "anneals by molecular dynamics, and relaxations with a learned potential, and not DFT (136 atoms): 114 s on one shared H100.", "relaxations with a learned potential, and not DFT, 2 runs (136 to 148 atoms): 2 to 3 s each on one shared H100.", "rev-vdW-DF2 relaxation of a slab in our DFT code, 8 runs (136 to 148 atoms): 252 to 2,600 s each on 16 vCPUs (AMD EPYC, Intel Xeon).", "rev-vdW-DF2 single point on a slab in our DFT code, with a search for lower electronic states, 3 runs (136 to 148 atoms): 80 to 1,203 s each on 16 vCPUs (AMD EPYC, Intel Xeon).", "a search for a fragment's poses with the learned potential PET-MAD (112 atoms): 652 s on 16 vCPUs (Intel Xeon).", "a search for a fragment's poses among spectators with the learned potential PET-MAD (148 atoms): 845 s on 16 vCPUs (AMD EPYC).", "r²SCAN+rVV10 single point on a slab in our DFT code, with a search for lower electronic states, 2 runs (136 to 148 atoms): 437 to 757 s each on 16 vCPUs (AMD EPYC, Intel Xeon).", "optB88-vdW single point on a slab in our DFT code, with a search for lower electronic states, 2 runs (136 to 148 atoms): 120 to 249 s each on 16 vCPUs (AMD EPYC, Intel Xeon).", "RPBE single point on a slab in our DFT code, with a search for lower electronic states, 2 runs (136 to 148 atoms): 109 to 140 s each on 16 vCPUs (AMD EPYC, Intel Xeon).", "rev-vdW-DF2 force constants of an adsorbate by finite differences in our DFT code, 2 runs (148 atoms): 1,236 to 1,453 s each on 16 vCPUs (AMD EPYC)."]}